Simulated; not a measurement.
{"formula": "LiEuYSe3", "space_group": "C2/m", "property": "magnetic ground state among collinear orders", "method": {"name": "r²SCAN", "program": "dft", "known_error": "On compounds whose moments are Eu's in our tests, it told rightly whether a magnet has a net moment or is an antiferromagnet in 40 of 65, gave a net moment to 25 of the 51 antiferromagnets, and gave moments to all 6 that have no magnetic order. Its competing phases and elements may have used any of our builds. Put on one zero, their energies agreed within 0.13 meV per atom in nine of ten, but about one magnetic run in fifty ended in another state."}, "notes": ["The moments are spins alone, and a site's is that within a sphere whose radius is about 0.4 of its atom's shortest bond.", "A label such as Se1 counts that element's sites, in the structure's order.", "r²SCAN can make the volume of a compound of divalent Eu 5% too small.", "r²SCAN can choose the wrong magnetic order in a metal."], "caution": "Some of these results are doubtful; see the notes after them.", "structure": {"cell": {"a": 17.626, "b": 4.082, "c": 8.558, "beta": 104.2}, "sites": [["Li", "4i", 0.0026, 0, 0.6992], ["Eu", "4i", 0.366, 0, 0.9339], ["Y", "4i", 0.3337, 0, 0.4103], ["Se", "2a", 0, 0, 0], ["Se", "2d", 0, 0.5, 0.5], ["Se", "4i", 0.1668, 0, 0.3538], ["Se", "4i", 0.1766, 0, 0.8235]], "relaxed_in": "r²SCAN", "starting_structure": "a calculated one from the Open Quantum Materials Database"}, "values": {"magnetic_order": "antiferromagnetic", "kind_of_order_is_decided_in_this_method": false, "net_moment_μB_per_formula_unit": 0.0, "site_moments_μB": {"Eu": [6.84, -6.84], "Se1": [0.04, -0.04]}, "list_of_orders": [{"order": "the ground state's order (spins opposed in none of the Eu–Eu pairs at 4.58 Å, all at 4.94 Å, none at 6.14 Å and all at 7.82 Å)", "energy_meV_per_magnetic_atom": -0.6}, {"order": "spins opposed in all of the Eu–Eu pairs at 4.58 Å, none at 4.94 Å, all at 6.14 Å and all at 7.82 Å", "energy_meV_per_magnetic_atom": -0.5}, {"order": "spins opposed in all of the Eu–Eu pairs at 4.58 Å, none at 4.94 Å, all at 6.14 Å and none at 7.82 Å", "energy_meV_per_magnetic_atom": -0.3}, {"order": "spins opposed in none of the Eu–Eu pairs at 4.58 Å, none at 4.94 Å, none at 6.14 Å and all at 7.82 Å", "energy_meV_per_magnetic_atom": -0.3}, {"order": "parallel spins", "energy_meV_per_magnetic_atom": 0}]}, "ground_state": {"method": "r²SCAN", "program": "dft", "energy_above_hull_meV_per_atom": 16}, "notes_on_the_results": {"notes": ["By their coarse meshes of k-points, the list's energies can be several meV off.", "The magnetic order is undecided, since the lowest states are too close to rank with confidence. One of them has a net moment of 7.0 μB per formula unit, and the values are for another. Spins are parallel out to 4.58 Å, and opposed in all of the Eu–Eu pairs at 4.94 Å and in none at 6.14 Å. The spins form (100) layers 4.0 to 4.6 Å apart, two up and two down. The pairs that Se bridges at over 140° are Eu–Se–Eu at 6.14 Å (180°), all parallel.", "This is the lowest state found from ten collinear starts. The list's distances and energies, per Eu, are from rougher runs with fewer k-points, on the structure relaxed from parallel spins. With the full k-points, and relaxed only where that promised a gain, this state lies 0.6 meV per Eu below parallel spins. Relaxing this order promised next to no gain, so its structure is the one to which the parallel start relaxed. The list leaves out further states, from −0.2 up.", "r²SCAN puts europium's filled 4f states too high, which often closes a gap. In that functional the crystal's electrons nearly fill whole bands, so the real one may well be a semiconductor."]}}